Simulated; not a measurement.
{"formula": "BiVSbO6", "space_group": "C2/c", "property": "relaxed structure and formation energy", "method": {"name": "r²SCAN+U (U = 1 eV on V)", "program": "dft", "known_error": "On oxides and halides with a U in our tests, it missed measured formation enthalpies by 0.03 eV per atom and volumes by 1% on average. Its competing phases and elements may have used any of our builds. Put on one zero, their energies agreed within 0.13 meV per atom in nine of ten, but about one magnetic run in fifty ended in another state."}, "notes": ["The values with spin–orbit coupling rest on a further run, with no atom moved and the spins started along c. All the others leave it out. In our tests on four compounds of Pb, formation energies lay 0.12 eV per atom below measured enthalpies on average without the coupling, and 0.03 below with it.", "The hull is built from a list of measured and predicted phases of these elements, in the same method. Most of those were relaxed by a learned potential and then loosely by DFT, which in a few left the potential's cell as it was.", "The energies of the metals with a U, and of O₂, F₂ and Cl₂, each have a shift that is fitted to measured formation enthalpies.", "A label such as O1 counts that element's sites, in the structure's order.", "Our list of phases has no other structure of this formula, so none was compared.", "In our tests on six oxides and oxyhalides of Ti or V with one d electron, the gap in r²SCAN with a U was 0.1 to 0.7 eV too narrow in three, but about 0.8 too wide in the three whose measured gaps are only 0.1 to 0.2 eV.", "r²SCAN+U can choose the wrong magnetic order, or give one to a crystal that really has none.", "A U can give moments to a compound with one d electron that really has none, as it does the metal SrVO₃, and VO₂, whose ions really pair.", "With a U, an order of the d orbitals can distort a crystal far more than it really does."], "caution": "Some of these results are doubtful; see the notes after them.", "structure": {"cell": {"a": 5.138, "b": 9.124, "c": 9.908, "beta": 91}, "sites": [["Bi", "4a", 0, 0, 0], ["V", "4e", 0, 0.3384, 0.25], ["Sb", "4e", 0, 0.664, 0.25], ["O", "8f", 0.1268, 0.496, 0.1409], ["O", "8f", 0.1817, 0.1845, 0.1403], ["O", "8f", 0.1931, 0.1852, 0.6437]], "relaxed_in": "r²SCAN+U (U = 1 eV on V)", "before_relaxation": {"source": "a calculated one from the Alexandria database", "space_group": "P-31c", "cell": {"a": 5.276, "c": 9.964}, "sites": [["Bi", "2b", 0, 0, 0], ["V", "2c", "1/3", "2/3", 0.25], ["Sb", "2d", "2/3", "1/3", 0.25], ["O", "12i", 0.0054, 0.3741, 0.1409]]}}, "values": {"formation_energy_eV_per_atom": -1.869, "energy_above_hull_meV_per_atom": 49, "band_gap_eV": 0.81, "gap_is_direct": false, "least_direct_gap_eV": 0.83, "density_g_per_cm3": 6.83, "volume_Å3_per_atom": 12.9, "magnetic_order": "ferromagnetic", "kind_of_order_is_decided_in_this_method": false, "net_moment_μB_per_formula_unit": 1.0, "formation_energy_with_spin_orbit_eV_per_atom": -1.804, "band_gap_with_spin_orbit_eV": 0.76, "dimensions_of_bonding": 3, "is_polar": false, "nearest_neighbours_Å": {"V–O": 1.89, "Sb–O": 1.96, "Bi–O": 2.36}, "neighbours": {"Bi": "6 O (2 at 2.36, 2 at 2.39 and 2 at 2.41 Å) [BiO₆ octahedron]", "V": "6 O (2 at 1.89, 2 at 1.92 and 2 at 2.02 Å) [VO₆ octahedron, angles 80 to 96°]", "Sb": "6 O (2 at 1.96, 2 at 1.99 and 2 at 2.01 Å) [SbO₆ octahedron, angles 79 to 96°]", "O1": "1 V at 1.92 Å, 1 Sb at 1.99 Å (V–O–Sb 99°) and 1 Bi at 2.39 Å", "O2": "1 Sb at 1.96 Å, 1 V at 2.02 Å (Sb–O–V 99°) and 1 Bi at 2.36 Å", "O3": "1 V at 1.89 Å, 1 Sb at 2.01 Å (V–O–Sb 102°) and 1 Bi at 2.41 Å"}, "shortest_distances_of_other_pairs_Å": {"V–Sb": 2.97, "Bi–V": 3.83, "Bi–Sb": 3.84}, "lowest_mixture_of_other_formulas": [{"formula": "BiSbO4", "space_group": "C2/c", "share_of_atoms": 0.333, "formation_energy_eV_per_atom": -1.614, "structure_is_from": "the Materials Project"}, {"formula": "BiVO4", "space_group": "I4_1/a", "share_of_atoms": 0.333, "formation_energy_eV_per_atom": -2.045, "structure_is_from": "the Materials Project"}, {"formula": "VSbO4", "space_group": "I4_1md", "share_of_atoms": 0.333, "formation_energy_eV_per_atom": -2.094, "structure_is_from": "the Materials Project"}], "energy_above_that_mixture_meV_per_atom": 49}, "notes_on_the_results": {"notes": ["A learned potential took the relaxation's first steps, and DFT finished it. Its relaxation looked for no distortion of lower symmetry, except any that an order of spins or orbitals brings. A separate calculation of its harmonic phonons, in the same method, gave an imaginary mode. That may mean that the crystal would distort at 0 K, but in a metal or a magnet it can also be only an error of that calculation. These values are for the structure as given.", "The lowest orders that were compared lie within 1 meV per magnetic atom of each other, so in this method the crystal would order only below about 10 K, if at all, unless other pairs of spins couple more strongly.", "The crystal's relaxation began in space group P-31c with 18 atoms in the primitive cell, and didn't keep that symmetry.", "Through its 6 O, Bi shares corners with 6 V and 6 Sb. Through its 6 O, V shares edges with 3 Sb, and corners with 6 Bi. Through its 6 O, Sb shares edges with 3 V, and corners with 6 Bi.", "The formation energy is relative to rhombohedral Bi, V's fitted energy, rhombohedral Sb and O₂'s fitted energy.", "The magnetic order is undecided, since the lowest states are too close to rank with confidence.", "Occupations of the d shells' natural orbitals, out of 1 for each spin, with U = 1 eV on V: V, majority 0.98, 0.36, 0.31, 0.23, 0.20 and minority 0.31, 0.29, 0.18, 0.16, 0.10.", "The electrons with a U may settle in several states, and this is the lowest that a search found in this cell. The orbitals with a U have less symmetry than the starting structure, and the atoms were free to follow.", "The band gap is indirect, from the zone-boundary point k = (0, 1, 0) to the zone-boundary point k = (0.5, 0.5, 0). Both edges of the gap belong to the majority spin. The least direct gap within one spin lies at the zone-boundary point k = (0, 1, 0). Here k is in the reciprocal axes of the conventional cell.", "Spin–orbit coupling changes the gap by at most a third, and on average narrows the direct gaps by under a third of the least one, so the bands are taken not to be inverted by it."]}, "run_times": {"relaxation_and_ground_state": ["The learned potential PET-OMat, first guess at the structure, which DFT may not use (18 atoms): 12 s on 4 vCPUs (Intel Xeon).", "r²SCAN+U single point, 10 runs: from 9 s (18 atoms, 108 k-points, light settings) to 32 s (36 atoms, 12 k-points, spin-polarised, light settings) on 4 vCPUs (AMD EPYC), summing to 3.2 min.", "r²SCAN+U single point, 13 runs (spin-polarised): from 9 s (18 atoms, 196 k-points) to 1.9 min (36 atoms, 96 k-points) on 16 vCPUs (AMD EPYC), summing to 6.9 min.", "r²SCAN+U search for the lowest filling of the orbitals, 3 runs (spin-polarised, light settings): from 41 s (36 atoms, 6 k-points) to 78 s (18 atoms, 12 k-points) on 4 vCPUs (AMD EPYC), summing to 2.9 min.", "r²SCAN+U relaxation, 3 runs (spin-polarised): from 16 s (18 atoms, 108 k-points, 5 steps) to 2.4 min (36 atoms, 96 k-points, 11 steps) on 16 vCPUs (AMD EPYC), summing to 3.5 min.", "r²SCAN+U single point with band energies, 4 runs (18 atoms, spin-polarised): from 10 s (60 k-points, bands at 14 k-points) to 26 s (160 k-points, bands at 180 k-points) on 16 vCPUs (AMD EPYC), summing to 75 s.", "r²SCAN+U+SOC single point with band energies, 2 runs (18 atoms, 60 k-points): 86 s (bands at 14 k-points) and 7.4 min (with a search for the band edges over many further k-points) on 16 vCPUs (AMD EPYC).", "Together these used 5.9 vCPU-hours."]}}